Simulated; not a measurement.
{"formula": "Ta2Au", "space_group": "P4_2/mnm", "property": "orbital make-up of the electronic states", "method": {"name": "r²SCAN, with Löwdin's projections of the states", "program": "our DFT code", "known_error": "In our tests on 61 crystals, our DFT code and VASP agreed within 0.05 eV on a centre and 1 point on a share nine times in ten, but another choice of orbitals often changes a share by 10 to 60% of itself, and typically moves a centre by 0.1 eV, or by 0.3 for an early metal's d and 0.7 for a metal's p."}, "notes": ["Our DFT code projects the states on free atoms' orbitals, made orthogonal by Löwdin's method, and our own script averages over energy, so counts and shares are approximate.", "A shell's centre is the mean energy of the middle 80% of its filled states, over all its element's atoms, and its marks are the means around their 10% and 90% points. Its count includes its share of the bonds, so a formally empty shell has one too.", "Energies are from the Fermi level, and states are counted down to −12 eV, or −17 for Ta 5d. A shell may have gaps between its marks, so its centre is a mean and needn't be a level. Weight in a distant band can pull a mark far out, and the centre too.", "Densities of states are of both spins, and are converged to about 5%, except beside narrow peaks and in dips. Those at the Fermi level are averaged over about 0.1 eV, so beside a steep edge they take in its tail.", "The rest of the states lies in shells that aren't named, such as most elements' outer s, or in no orbital, as between the atoms. Most metals' empty p shells aren't projected on, so their neighbours' counts and shares take in part of that weight.", "These states are calculated without spin–orbit coupling, which would split Au 5d and Ta 5d.", "The remaining notes are on the crystal's structure and ground state.", "A real form can lie above another if it is made at high pressure or temperature. DFT can also misrank two forms, as r²SCAN puts rutile above anatase, and hcp Co above bcc."], "values": {"filled_shells": {"Ta 5d": {"electrons_per_atom": 4.1, "centre_eV": -2.26, "lower_mark_eV": -5.9, "upper_mark_eV": -0.5}, "Au 5d": {"electrons_per_atom": 9.4, "centre_eV": -5.83, "lower_mark_eV": -7.0, "upper_mark_eV": -3.6}}, "states_at_the_fermi_level_per_eV_per_atom": 0.79, "mean_states_per_eV_per_atom_in_ranges_from_the_fermi_level": {"−1.5 to 0 eV": 0.85, "−0.3 to 0 eV": 0.64, "0 to 0.3 eV": 0.87, "0 to 1.5 eV": 0.64}, "shares_at_the_fermi_level_percent": {"Ta 5d": 77, "Au 5d": 8, "the rest": 15}, "states_at_the_fermi_level_per_eV_per_atom_of_its_element": {"Ta 5d": 0.91, "Au 5d": 0.19}}, "structure": {"cell": {"a": 10.057, "c": 5.2}, "sites": [["Ta", "4f", 0.3957, 0.3957, 0], ["Ta", "8i", 0.1288, 0.4647, 0], ["Ta", "8j", 0.1828, 0.1828, 0.2499], ["Au", "2a", 0, 0, 0], ["Au", "8i", 0.0639, 0.7326, 0]], "relaxed_in": "r²SCAN", "starting_structure": "a calculated one from the Materials Project"}, "ground_state": {"method": "r²SCAN", "program": "our DFT code", "energy_above_hull_meV_per_atom": 71, "magnetic_order": "none"}, "notes_on_the_results": {"notes": ["Within 1.5 eV of the Fermi level the density of states, per eV and atom and averaged over about 0.1 eV, is highest (1.03) at −1.45 eV. It stays above half of that from −2.93 to +0.83 eV. Within 1.5 eV of the Fermi level it is lowest (0.49) at +1.40 eV.", "The remaining notes are on the crystal's structure and ground state.", "Another structure of this formula, one from OQMD in space group Fmmm, lies 38 meV per atom below the crystal."]}, "run_times": {"this_property": ["Our DFT code, r²SCAN single point with density of states (30 atoms, 112 k-points, 637-point k-mesh for the density of states): 2.1 min on 16 vCPUs (AMD EPYC)."]}}